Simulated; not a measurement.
{"formula": "CaTiF6", "space_group": "Fm-3m", "property": "relaxed structure and formation energy", "method": {"name": "r²SCAN", "program": "dft", "known_error": "On oxides and halides in our tests, it missed measured formation enthalpies by 0.07 eV per atom and volumes by 1% on average. Its competing phases and elements may have used any of our builds. Put on one zero, their energies agreed within 0.13 meV per atom in nine of ten, but about one magnetic run in fifty ended in another state."}, "notes": ["A learned potential took the relaxation's first steps, and DFT finished it. No distortion of lower symmetry was looked for, except any that an order of spins or orbitals brings, so the crystal may be unstable against one.", "The hull is built from a list of measured and predicted phases of these elements, in the same method. Most of those were relaxed by a learned potential and then loosely by DFT, which in a few left the potential's cell as it was.", "In our tests the cohesive energies of 22 transition metals missed by 0.4 eV per atom on average, and a compound carries its elements' errors in proportion.", "The formation energy is relative to fcc Ca, ω-Ti (lower in r²SCAN than its usual form) and F₂ molecules.", "The relaxed crystal is itself among the listed phases, one from the Materials Project.", "The gap of a halide in r²SCAN is typically 25 to 35% too narrow, by our tests."], "values": {"formation_energy_eV_per_atom": -3.914, "energy_above_hull_meV_per_atom": 0, "cohesive_energy_eV_per_atom": 5.42, "band_gap_eV": 5.39, "gap_is_direct": true, "least_direct_gap_eV": 5.39, "density_g_per_cm3": 2.4, "volume_Å3_per_atom": 17.49, "magnetic_order": "none", "dimensions_of_bonding": 3, "is_polar": false, "nearest_neighbours_Å": {"Ti–F": 1.87, "Ca–F": 2.25}, "neighbours": {"Ca": "6 F at 2.25 Å [CaF₆ octahedron]", "Ti": "6 F at 1.87 Å [TiF₆ octahedron]", "F": "1 Ti at 1.87 Å and 1 Ca at 2.25 Å"}, "lowest_mixture_of_other_formulas": [{"formula": "CaTi2F10", "space_group": "Pban", "share_of_atoms": 0.812, "formation_energy_eV_per_atom": -3.811, "structure_is_from": "our own calculations"}, {"formula": "CaF2", "space_group": "Fm-3m", "share_of_atoms": 0.188, "formation_energy_eV_per_atom": -4.245, "structure_is_from": "the Materials Project"}], "energy_above_that_mixture_meV_per_atom": -21}, "measured": ["Measured at an unlisted temperature, in space group R-3m: a = 5.771 Å and c = 14.136 Å (Revue de Chimie Minerale 7, 967, 1970; COD 1533036). The relaxed volume is 3.0% larger. The relaxed crystal is more symmetric than the measured one: its atoms are displaced by up to 0.25 Å.", "Measured on CaTiF6 (R-3m): volume 16.99 Å³/atom (diffraction)."], "structure": {"cell": {"a": 8.241}, "sites": [["Ca", "4a", 0, 0, 0], ["Ti", "4b", 0.5, 0.5, 0.5], ["F", "24e", 0.2731, 0, 0]], "relaxed_in": "r²SCAN", "before_relaxation": {"source": "a calculated one from the Alexandria database", "space_group": "Fm-3m", "cell": {"a": 8.322}, "sites": [["Ca", "4a", 0, 0, 0], ["Ti", "4b", 0.5, 0.5, 0.5], ["F", "24e", 0.2729, 0, 0]]}}, "notes_on_the_results": {"notes": ["Through its 6 F, Ca shares corners with 6 Ti. Through its 6 F, Ti shares corners with 6 Ca.", "Another structure of this formula, one from the Materials Project in space group R-3, is level with the crystal, and its volume is about 3% smaller.", "No moments survive from a start with parallel spins.", "The band gap is direct, at Γ."]}, "run_times": {"relaxation_and_ground_state": ["The learned potential PET-MAD, first guess at the structure, which DFT may not use (8 atoms): 13 s on 4 vCPUs (AMD EPYC).", "r²SCAN single point, 2 runs (8 atoms): 7 s (4×4×4 k-mesh, spin-polarised) and 8 s (7×7×7 k-mesh) on 4 vCPUs (Intel Xeon).", "r²SCAN relaxation (8 atoms, 4×4×4 k-mesh, 4 steps): 10 s on 4 vCPUs (Intel Xeon).", "r²SCAN single point with band energies, 2 runs (8 atoms, 4×4×4 k-mesh): 8 s (bands at 32 k-points) and 8 s (bands at 2 k-points) on 4 vCPUs (Intel Xeon).", "Together these used 3.6 vCPU-minutes."]}}